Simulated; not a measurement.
{"formula": "CuC2S2O6F6", "space_group": "P-1", "property": "band gap and magnetic moments under pressure", "method": {"name": "r²SCAN+rVV10, from cells of slightly less and more volume with the shape and atoms relaxed, at 0 K", "program": "dft", "known_error": "In our tests of r²SCAN on nine mostly stiff crystals without moments, the gap's dE/d ln V was on average 1.0 eV from the measured one and its dE/dP 7 meV per GPa, though a soft crystal's error per GPa can be many times that, and those tests say nothing of a magnet's slopes."}, "notes": ["Its molecules, chains or layers are only weakly bound to one another, so the modulus, and any slope per GPa, is rough.", "The remaining notes are on the crystal's structure and ground state.", "r²SCAN binds monovalent Cu in oxides too weakly against divalent Cu and the metal, by about 0.1 eV for each Cu atom in our test against measurement. So it makes Cu₂O unstable against CuO and Cu, though the real one is stable.", "Without a U, the gap in r²SCAN+rVV10 of a compound with moments on an open d shell can be several times too narrow.", "r²SCAN+rVV10 can choose the wrong magnetic order, or give one to a crystal that really has none."], "caution": "Some of these results are doubtful; see the notes after them.", "values": {"gap_slope_with_pressure_meV_per_GPa": -41.1, "gap_slope_with_log_volume_eV": 0.84, "least_direct_gap_slope_with_log_volume_eV": 0.82, "log_moment_slope_with_log_volume": 0.0, "hydrostatic_bulk_modulus_GPa": 20.5}, "structure": {"cell": {"a": 4.723, "b": 4.868, "c": 10.525, "alpha": 87.84, "beta": 77.39, "gamma": 61.93}, "sites": [["Cu", "1a", 0, 0, 0], ["C", "2i", 0.4438, 0.7936, 0.336], ["S", "2i", 0.4492, 0.2722, 0.8437], ["O", "2i", 0.1393, 0.2574, 0.8815], ["O", "2i", 0.2747, 0.994, 0.1171], ["O", "2i", 0.4189, 0.5745, 0.869], ["F", "2i", 0.1607, 0.7896, 0.3825], ["F", "2i", 0.3194, 0.4334, 0.6162], ["F", "2i", 0.4133, 0.0675, 0.3706]], "relaxed_in": "r²SCAN+rVV10", "starting_structure": "a measured one from the Crystallography Open Database"}, "ground_state": {"method": "r²SCAN+rVV10", "program": "dft", "energy_above_hull_meV_per_atom": 128, "band_gap_eV": 1.21, "magnetic_order": "antiferromagnetic"}, "notes_on_the_results": {"notes": ["With 2% less and more volume (steps of 0.02 in ln V), and the shape and atoms relaxed, in the same magnetic order, the pressure changes by +0.45 and −0.37 GPa, which is a bulk modulus of 20.5 GPa. Each 1% of volume changes a by 0.25%, b by 0.40% and c by 0.28%, and the angles too.", "The r²SCAN+rVV10 gap changes by −17 meV when squeezed and by +17 meV when stretched, so dE/d ln V is 0.84 eV and dE/dP is −41.1 meV per GPa.", "The least direct gap changes by −16 meV when squeezed and by +17 meV when stretched, so its dE/d ln V is 0.82 eV and its dE/dP is −40.3 meV per GPa.", "The integral of the spin density's size, which is 0.06 μB per atom, changes by 0.00% when squeezed and by +0.01% when stretched, so d ln m/d ln V is 0.00.", "A slope of under 1 eV in the volume is within the method's error, so even its sign is unsure.", "The remaining notes are on the crystal's structure and ground state.", "Its volume ends 6% smaller than in the measured structure from which it began. The calculation leaves out thermal and zero-point expansion."]}, "run_times": {"this_property": ["r²SCAN+rVV10 relaxation in a fixed cell, 11 runs (34 atoms, 96 k-points, spin-polarised): from 53 s (5 steps) to 1.8 min (8 steps) on 16 vCPUs (AMD EPYC), summing to 14 min.", "r²SCAN+rVV10 single point with band energies, 3 runs (34 atoms, 96 k-points, bands at 78 k-points, spin-polarised): 45 to 59 s each on 16 vCPUs (AMD EPYC), summing to 2.6 min.", "Together these used 4.3 vCPU-hours."]}}